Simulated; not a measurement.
{"formula": "C2H3KN4O4", "space_group": "P2_1/c", "property": "electric field gradients and quadrupole couplings", "method": {"name": "r²SCAN+rVV10", "program": "dft", "known_error": "In our tests on 74 crystals, 83 quadrupole couplings of various elements lay typically 10% from the measured ones, and within 25% four times in five, though small ones can be far off."}, "notes": ["The gradients are for atoms at rest. Vzz is the tensor's principal value of largest size. A coupling is the size of eQVzz/h, for the isotope's tabulated quadrupole moment Q (Stone, IAEA, INDC(NDS)-0833, 2021). A site's number counts its element's sites in the structure's order.", "Our tests had no ²H, and no ¹⁴N in a molecule. Where water or a CH₃, NH₃ or NH₄ group turns, a measured coupling is an average, and can be far smaller.", "The remaining notes are on the crystal's structure and ground state.", "The gap in r²SCAN+rVV10 is typically 20 to 30% too narrow, by our tests."], "caution": "Some of these results are doubtful; see the notes after them.", "structure": {"cell": {"a": 6.953, "b": 12.956, "c": 6.817, "beta": 104.86}, "sites": [["K", "4e", 0.2042, 0.1414, 0.4315], ["C", "4e", 0.1899, 0.6566, 0.4979], ["C", "4e", 0.3634, 0.6229, 0.4231], ["O", "4e", 0.1495, 0.5321, 0.1844], ["O", "4e", 0.2952, 0.1261, 0.0225], ["O", "4e", 0.4378, 0.2068, 0.8172], ["O", "4e", 0.461, 0.526, 0.1815], ["N", "4e", 0.0988, 0.7428, 0.4478], ["N", "4e", 0.1377, 0.5882, 0.6251], ["N", "4e", 0.3281, 0.5586, 0.257], ["N", "4e", 0.4494, 0.1515, 0.9721], ["H", "4e", 0.0001, 0.5932, 0.649], ["H", "4e", 0.1674, 0.7163, 0.8577], ["H", "4e", 0.2039, 0.5184, 0.6375]], "relaxed_in": "r²SCAN+rVV10", "starting_structure": "a measured one from the Crystallography Open Database"}, "values": {"sites": {"K": {"Vzz_1e21_V_per_m2": 1.37, "asymmetry": 0.64, "isotope": "39K", "quadrupole_coupling_size_MHz": 2.0, "highest_NQR_line_MHz": 1.07}, "C1": {"Vzz_1e21_V_per_m2": 2.44, "asymmetry": 0.84}, "C2": {"Vzz_1e21_V_per_m2": -3.39, "asymmetry": 0.89}, "O1": {"Vzz_1e21_V_per_m2": 21.3, "asymmetry": 0.83, "isotope": "17O", "quadrupole_coupling_size_MHz": 13.2, "highest_NQR_line_MHz": 3.59}, "O2": {"Vzz_1e21_V_per_m2": 21.4, "asymmetry": 0.88, "isotope": "17O", "quadrupole_coupling_size_MHz": 13.2, "highest_NQR_line_MHz": 3.56}, "O3": {"Vzz_1e21_V_per_m2": 21.7, "asymmetry": 0.83, "isotope": "17O", "quadrupole_coupling_size_MHz": 13.4, "highest_NQR_line_MHz": 3.65}, "O4": {"Vzz_1e21_V_per_m2": -20.7, "asymmetry": 0.98, "isotope": "17O", "quadrupole_coupling_size_MHz": 12.8, "highest_NQR_line_MHz": 3.41}, "N1": {"Vzz_1e21_V_per_m2": -5.66, "asymmetry": 0.41, "Vzz_axis": "at 53° to the line to its nearest atom, an H", "isotope": "14N", "quadrupole_coupling_size_MHz": 2.8, "highest_NQR_line_MHz": 2.38}, "N2": {"Vzz_1e21_V_per_m2": -7.79, "asymmetry": 0.22, "Vzz_axis": "at 81° to the line to its nearest atom, an H", "isotope": "14N", "quadrupole_coupling_size_MHz": 3.85, "highest_NQR_line_MHz": 3.1}, "N3": {"Vzz_1e21_V_per_m2": 1.7, "asymmetry": 0.56, "Vzz_axis": "along a", "isotope": "14N", "quadrupole_coupling_size_MHz": 0.842, "highest_NQR_line_MHz": 0.749}, "N4": {"Vzz_1e21_V_per_m2": 2.0, "asymmetry": 0.39, "Vzz_axis": "at 28° to its shortest bond (to O)", "isotope": "14N", "quadrupole_coupling_size_MHz": 0.986, "highest_NQR_line_MHz": 0.836}, "H1": {"Vzz_1e21_V_per_m2": 3.5, "asymmetry": 0.14, "isotope": "2H", "quadrupole_coupling_size_MHz": 0.242, "highest_NQR_line_MHz": 0.19}, "H2": {"Vzz_1e21_V_per_m2": 3.55, "asymmetry": 0.06, "isotope": "2H", "quadrupole_coupling_size_MHz": 0.245, "highest_NQR_line_MHz": 0.187}, "H3": {"Vzz_1e21_V_per_m2": 3.6, "asymmetry": 0.2, "isotope": "2H", "quadrupole_coupling_size_MHz": 0.249, "highest_NQR_line_MHz": 0.199}}}, "ground_state": {"method": "r²SCAN+rVV10", "program": "dft", "energy_above_hull_meV_per_atom": 574, "magnetic_order": "none"}, "notes_on_the_results": {"notes": ["By Löwdin's projections, N1's p orbital along the axis of Vzz holds 1.60 electrons, and the two across it 1.27 each on average; N2's p orbital along the axis of Vzz holds 1.67 electrons, and the two across it 1.28 each on average; N4's p orbital along the axis of Vzz holds 0.97 electrons, and the two across it 1.16 each on average. These counts move charge from anions to cations, so they compare only between sites with like neighbours, and to about 0.03 electron. In our tests such counts followed large changes of a gradient, but not always those of about 10%.", "Where the asymmetry is near 1, Vzz's sign and axis say little.", "The remaining notes are on the crystal's structure and ground state.", "Its volume ends 5% smaller than in the measured structure from which it began."]}, "run_times": {"this_property": ["r²SCAN+rVV10 single point with electric field gradients (56 atoms, 72 k-points): 28 s on 16 vCPUs (AMD EPYC).", "r²SCAN+rVV10 single point (56 atoms, 72 k-points): 40 s on 16 vCPUs (AMD EPYC).", "Together these used 18 vCPU-minutes."]}}